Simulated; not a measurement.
{"film": "amorphous In–Zn oxide (In:Zn = 5:1)", "defect": "an oxygen vacancy", "method": "Plane-wave PAW DFT in VASP 6.6.1, with the potentials In_d, Ga_d_GW, Zn, O and H, at 450 eV, in a periodic amorphous cell of about 72 metal atoms, made self-consistent at the one k-point (¼, ¼, ¼). Each run begins with a rough one in PBEsol, which in a charged cell gives a BRMIX warning, as it starts from neutral atoms. Every run is a single point at a structure that r²SCAN relaxed in our DFT code, in a cell that a learned potential had quenched. A defect's structure is a minimum from a search about one site. It needn't be the lowest there, nor its charge the stable one. The cell has one defect for about 100 O, and a uniform background cancels any charge. Its O are matched to the perfect film's by the least movement, which also names any vacant site, and a distance from the defect is from the nearest of that site and its H. The O K edge is the absorption of X-rays by one O's 1s electron, in the dipole approximation, as the mean of three polarisations. The cell is made self-consistent, without spin, with a whole 1s electron or half of one taken from that O and from the cell, in the meta-GGA r²SCAN or LAK. With that density held, the empty levels are found at four special k-points. A line's energy is its level, plus the cost in total energy of the whole hole in the same functional, plus one constant for each method, which puts crystalline ZnO's highest peak at 537.6 eV, the median of seven published spectra, which span 1.1 eV. Lines are Gaussians, 1 eV wide at half height, and there are no vibrations or excitations of a second electron. Everything is for 528 to 548 eV. The edge is where the cross-section first reaches 0.25 Mb, the mean energy is weighted by it, and a peak is a maximum that stands out by 3% of the highest. An initial-state shift is the depth of r²SCAN's 1s level with no hole, less the mean in the perfect cell. For that, the levels of the half of the atoms that lie furthest from the defect are aligned with the perfect cell's. The O is the hydroxyl's, or at a vacancy the one within 4 Å whose level the vacancy changes most, up or down. It's compared with the O at the same site of the perfect film. A film's spectrum would be the mean over all its O. The initial-state shifts aren't corrected for the charged defect's periodic images or background. In, Ga and Zn count as bonded to O within 2.65, 2.35 and 2.5 Å, and to H within 2.45, 2.2 and 2.25, and H to O within 1.3.", "film's_making": "The film is modelled by 7 cubic, periodic and stoichiometric cells of 174 atoms, with no surface and no hydrogen of their own. A learned potential cooled each from a melt, at 30 K/ps from 1,900 to 700 K, at no pressure. Most compositions were cooled more slowly, but those like this one then tend to crystallise. 1 more of this film's cells was dropped for beginning to crystallise. r²SCAN relaxed the cells to zero pressure, though a cube keeps a shear stress of about 1 GPa, and aged them: it put a vacancy (neutral, and +2) or a proton at each O, or a hydride beside each metal atom, relaxed, undid that and relaxed again, and kept any form that was over 0.04 eV lower with no O–O or metal–metal bond. A wider search can still find lower ones. A sputtered or ALD film isn't made so, and its structure may differ.", "known_errors": "At three sites in r²SCAN with a whole hole, a 3×3×3 mesh in place of the four k-points changed the cross-section by 1% on average, and moved the edge and peaks by at most 0.1 eV, though a faint peak can come or go. No larger cell was tried, and no second code has repeated a spectrum.", "lab_check": "Six measured peaks of crystalline β-Ga₂O₃, In₂O₃ and Mg(OH)₂ were compared with our nearest ones. On the scale that we had fixed beforehand, from the highest peaks of ZnO and MgO, r²SCAN's with a whole hole were 1.0 eV off on average, or 30% of the peaks' spacing, which misses our bar of 15%. That matched different peaks of MgO, so after seeing the spectra we set the scale here on ZnO alone. On it the miss is 0.5 eV (15%) with a whole hole in either functional, which is no fresh test. Half a hole does as well on the oxides, but gives no separate first peak in the hydroxide. The heights weren't checked, and we found no measured spectrum of a film like these or of a defect.", "series": "O K edges: oxygen vacancies in amorphous In–Zn oxide (In:Zn = 5:1)", "cell": {"name": "cell 1, site 108", "atoms_with_no_defect": "In60 Zn12 O102", "side_Å": 13.3, "film's_density_g/cm³": 6.63}, "charge": "+2", "metals_about_the_vacant_site_in_the_perfect_film": "In4", "atoms_within_4_Å_of_the_defect_or_described_below,_by_their_numbers_in_this_cell,_xyz_in_Å": "the vacant site: 0.00 0.00 0.00; O 95: 0.49 -0.84 -1.47; In 8: -0.73 1.07 -1.90; In 32: 1.34 2.05 0.49; In 56: 2.16 -1.37 -0.46; In 33: -0.91 -1.95 1.57; O 75: 1.17 -1.90 1.53; O 102: 2.73 0.39 0.63; O 119: 1.18 2.02 -1.72; O 144: -2.37 1.57 -0.63; O 106: 1.01 1.28 2.55; O 121: -2.29 -2.22 -0.01; Zn 70: 2.14 -0.38 2.41; O 149: -1.71 -0.51 -2.93; O 135: -1.23 -0.71 3.21; O 151: -0.21 3.51 0.48; In 18: -2.13 2.86 1.03; In 22: 0.13 -1.70 -3.36; O 142: -2.02 1.75 2.76", "about_this_form": ["A wider search in r²SCAN has since found a lower form at this site and charge.", "The perfect film here is a lower form of the cell, to which the search for this defect led."], "O": "atom 149", "is": "the most changed O within 4 Å", "neighbours_(and_how_many_O_each_metal_has)": "In at 2.08 Å (5 O), In at 2.12 Å (5 O), In at 2.24 Å (6 O), In at 2.27 Å (6 O)", "from_the_defect_Å": 3.43, "in_the_perfect_film": "In at 2.13 Å (5 O), In at 2.14 Å (5 O), In at 2.25 Å (6 O), In at 2.37 Å (6 O)", "moved_from_there_Å": 0.27, "initial-state_shift_in_r²SCAN_eV": 0.18, "of_which_the_change_from_the_perfect_film_eV": -0.35, "absorption_in_the_perfect_film": {"cross-section_in_Mb_at_every_0.5_eV_from_528_eV": {"r²SCAN, whole hole": "0.00 0.00 0.00 0.00 0.01 0.03 0.08 0.20 0.45 0.79 1.13 1.31 1.21 0.89 0.61 0.49 0.47 0.51 0.59 0.68 0.68 0.66 0.67 0.65 0.55 0.44 0.37 0.35 0.34 0.30 0.26 0.25 0.27 0.26 0.26 0.28 0.30 0.32 0.33 0.34 0.35", "r²SCAN, half a hole": "0.00 0.00 0.00 0.00 0.02 0.06 0.13 0.26 0.45 0.75 1.14 1.42 1.37 1.07 0.79 0.63 0.59 0.66 0.75 0.79 0.82 0.87 0.87 0.81 0.69 0.57 0.51 0.46 0.40 0.33 0.31 0.32 0.32 0.30 0.30 0.31 0.33 0.35 0.36 0.37 0.37", "LAK, whole hole": "0.00 0.00 0.00 0.00 0.01 0.03 0.09 0.22 0.47 0.81 1.12 1.26 1.16 0.89 0.63 0.49 0.45 0.48 0.57 0.65 0.66 0.62 0.62 0.61 0.52 0.42 0.35 0.34 0.34 0.31 0.27 0.25 0.26 0.26 0.26 0.27 0.30 0.32 0.33 0.34 0.35"}, "peaks_in_eV_(and_Mb)": {"r²SCAN, whole hole": "533.6 (1.31), 537.8 (0.69)", "r²SCAN, half a hole": "533.6 (1.44), 538.8 (0.88)", "LAK, whole hole": "533.5 (1.26), 537.8 (0.67)"}, "edge_eV": {"r²SCAN, whole hole": 531.62, "r²SCAN, half a hole": 531.48, "LAK, whole hole": 531.57}, "mean_energy_eV": {"r²SCAN, whole hole": 537.89, "r²SCAN, half a hole": 537.95, "LAK, whole hole": 537.86}}, "absorption_with_the_defect": {"cross-section_in_Mb_at_every_0.5_eV_from_528_eV": {"r²SCAN, whole hole": "0.00 0.00 0.00 0.00 0.02 0.08 0.18 0.35 0.53 0.77 0.98 0.96 0.84 0.67 0.49 0.42 0.44 0.51 0.60 0.68 0.71 0.71 0.72 0.66 0.56 0.49 0.51 0.53 0.46 0.43 0.43 0.41 0.37 0.34 0.33 0.33 0.33 0.32 0.31 0.34 0.37", "r²SCAN, half a hole": "0.00 0.00 0.00 0.02 0.06 0.13 0.22 0.35 0.54 0.86 1.10 1.09 0.96 0.72 0.56 0.51 0.55 0.63 0.69 0.76 0.82 0.87 0.86 0.76 0.65 0.66 0.69 0.60 0.54 0.55 0.53 0.47 0.42 0.40 0.39 0.39 0.37 0.35 0.37 0.39 0.41", "LAK, whole hole": "0.00 0.00 0.00 0.01 0.03 0.10 0.21 0.37 0.53 0.77 0.93 0.88 0.80 0.67 0.49 0.41 0.43 0.50 0.58 0.65 0.68 0.68 0.68 0.62 0.53 0.46 0.49 0.51 0.47 0.44 0.43 0.40 0.35 0.34 0.34 0.33 0.33 0.31 0.31 0.33 0.36"}, "peaks_in_eV_(and_Mb)": {"r²SCAN, whole hole": "533.1 (1.00), 538.8 (0.72), 541.3 (0.53)", "r²SCAN, half a hole": "533.2 (1.12), 538.6 (0.88), 540.9 (0.69)", "LAK, whole hole": "533.1 (0.94), 538.8 (0.68), 541.4 (0.51)"}, "edge_eV": {"r²SCAN, whole hole": 531.21, "r²SCAN, half a hole": 531.12, "LAK, whole hole": 531.12}, "mean_energy_eV": {"r²SCAN, whole hole": 538.38, "r²SCAN, half a hole": 538.44, "LAK, whole hole": 538.37}}, "change_from_the_perfect_film_eV": {"edge": {"r²SCAN, whole hole": -0.41, "r²SCAN, half a hole": -0.36, "LAK, whole hole": -0.45}, "mean energy": {"r²SCAN, whole hole": 0.48, "r²SCAN, half a hole": 0.49, "LAK, whole hole": 0.5}}, "run_times": ["r²SCAN ground state, with core levels and field gradients, in VASP, 2 runs (173 to 174 atoms): 356 to 604 s each on 16 vCPUs (AMD EPYC, Intel Xeon).", "r²SCAN single point with a core hole, and its absorption at that density, in VASP, 2 runs (173 to 174 atoms): 1,194 to 2,201 s each on 16 vCPUs (Intel Xeon).", "r²SCAN single point with half a core hole, and its absorption at that density, in VASP, 2 runs (173 to 174 atoms): 2,080 to 2,124 s each on 16 vCPUs (AMD EPYC, Intel Xeon).", "LAK single point with a core hole, and its absorption at that density, in VASP, 2 runs (173 to 174 atoms): 2,295 to 2,848 s each on 16 vCPUs (AMD EPYC).", "LAK ground state, with core levels and field gradients, in VASP, 2 runs (173 to 174 atoms): 608 to 954 s each on 16 vCPUs (Intel Xeon)."]}